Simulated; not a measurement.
{"formula": "Ge4Te3Se", "space_group": "R3m", "property": "point defect", "of": {"defect": "F on Se's site"}, "method": {"name": "r²SCAN+rVV10 supercell at one k-point, searched from several starting structures in PBEsol, corrected for its size, and set against HSE06's band edges", "program": "VASP 6.6.1, with our DFT code for the band edges and the permittivity, and pydefect 0.10.1 for the correction", "known_error": "Twenty donors' levels were 0.15 eV from measured ones on average, but the seven deeper than 0.1 eV were 0.4 off and the worst 1.4; formation energies were 0.5 eV off for Schottky and Frenkel pairs, nearly all in halides, and a like calculation of neutral oxygen vacancies was 0.8 eV off."}, "notes": ["Only the nearest neighbours are listed, so longer bonds may be left out.", "The remaining notes are on the crystal's structure and ground state.", "The ground state's two gaps alone don't show whether spin–orbit coupling has inverted the bands."], "caution": "Some of these results are doubtful; see the notes after them.", "values": {"host_band_gap_eV": 0.48, "stable_charges": null, "transition_levels": [{"charges": "0/-1", "above_valence_band_eV": null, "below_conduction_band_eV": null}, {"charges": "-1/-3", "above_valence_band_eV": null, "below_conduction_band_eV": null}], "formation_energy_with_fermi_level_at_valence_band_top_eV": {"0": 0.89, "-1": null, "-2": 1.18, "-3": 1.21}, "formation_energy_with_fermi_level_in_mid_gap_eV": null, "growth_for_these_energies": {"favours_the_defect": "most", "chemical_potentials_from_elements_at_0_K_eV": {"F": -3.33, "Se": -0.48}, "in_equilibrium_with": ["the phases into which the crystal would decompose, in its place", "elemental Ge", "solid GeTe from Alexandria", "solid Ge₃F₈ from the Materials Project"]}, "unpaired_electrons": {"0": 1, "-1": 0, "-3": 0}}, "structure": {"cell": {"a": 8.236, "c": 10.785}, "sites": [["Ge", "3a", 0, 0, 0], ["Ge", "9b", 0.1575, 0.8425, 0.3335], ["Te", "9b", 0.1664, 0.8336, 0.802], ["Se", "3a", 0, 0, 0.4559]], "relaxed_in": "r²SCAN+rVV10", "starting_structure": "an ordered model of a disordered alloy, made by putting other elements into a structure from the Materials Project or the Crystallography Open Database and relaxing it with the learned potential PET-OMat"}, "ground_state": {"method": "r²SCAN+rVV10", "program": "our DFT code", "energy_above_hull_meV_per_atom": 47, "magnetic_order": "none"}, "notes_on_the_results": {"notes": ["Charges from +1 to −3 were calculated, in a supercell of 48 atoms whose images lie 10.2 Å apart. There, at one mean-value k-point, away from Γ, VASP relaxed 20 defect structures with PBEsol, and then, with r²SCAN+rVV10, the best at each charge that the defect held. A relaxation stops, often at its first step in the second functional, once it is predicted to gain under 4 meV more in the first or 8 meV in the second, and that gain is counted. One that runs out of steps may have up to 50 meV left. The size correction (after Kumagai and Oba) uses a static permittivity of 38 to 106 by axis, from our DFT code's perturbation theory with r²SCAN. That functional gives this crystal a direct gap of only 0.35 eV, so the permittivity is a rough one, from a coarse k-mesh that avoids the points of high symmetry.", "Aligned by the mean electrostatic potential, HSE06's valence-band top lies 0.07 eV below r²SCAN+rVV10's, and its conduction-band bottom 0.09 eV above r²SCAN+rVV10's, whose gap is 0.33 eV with the supercell's settings. These values leave out spin–orbit coupling, which narrows the ground state's gap by 0.06 eV. Unless it is said below, a deep level stays put while those edges move, so its depth changes by that edge's shift.", "At a charge of 0 the hole has a wide orbital made of the band's own states, so that hole's energy is counted from the valence-band top, and moves with it from r²SCAN to HSE06.", "At a charge of 0, with one unpaired electron and 31% of the atoms' spin on four Te and one Ge, it has 1 Ge at 1.85 Å, where Se had 3 Ge at 2.61 Å, and lies 1.4 Å off the site, and 2 Ge atoms have moved 2.2 to 2.5 Å off their sites. At a charge of −3, it has 2 Ge at 1.94 to 2.13 Å, where Se had 3 Ge at 2.61 Å, and lies 1.5 Å off the site, and one Ge atom has moved 2.1 Å towards the defect's site.", "These energies put the crystal 47 meV per atom above its competing phases of other formulas, so it is taken as level with them, which narrows the chemical potentials' range or fixes them.", "The following capture's numbers are only for information, and aren't settled, since the energy of one of its two charges isn't. At a charge of −1 the defect can capture a hole from the valence-band top, which frees 0.27 eV. Its luminescence isn't settled, since with the atoms held the charge of 0 didn't stay on the defect, so these numbers are only for information. The atoms then move, by 14.0 amu^½ Å in mass-weighted distance, and give 0.39 eV to phonons, which is more than that, so it gives off no light. By the forces that set off that motion, the phonons' mean energy is 6 meV, and so the Huang–Rhys factor is 71. The two states' parabolas cross 0.01 eV up, which is the classical barrier to capture without light. Any error in HSE06's gap passes into these energies. This capture is at the level (0/−1), 0.27 eV above the valence-band top and 0.22 eV below the conduction-band bottom. That isn't among the levels above, since the state at a charge of −1 misses being stable by 0.16 eV where it comes nearest. In that state, it has 2 Ge at 1.89 to 2.28 Å, where Se had 3 Ge at 2.61 Å, and lies 1.4 Å off the site, and one Ge atom has moved 2.2 Å towards the defect's site.", "At a charge of −3 at least one starting structure didn't settle, or rearranged the whole cell, and is left out.", "The closed shell at a charge of −1 came out unstable beside a stable open one, from whose structure it wasn't started. So a lower form or spin of it may have been missed, and its energy and levels aren't settled. That charge may be the lowest in mid-gap, so the energy there isn't settled. The charge +1 would be stable if its energy weren't taken to move with the valence-band top from r²SCAN to HSE06. In our runs HSE06 gave about two thirds of such defects a positive charge, so any level near that band may be wrong, and +1 may be stable.", "These numbers aren't settled, and are only for information. The charges that came out stable are 0 and −3. With the Fermi level at the valence-band top, the formation energy came out at 1.15 eV at a charge of −1. Counted from the valence-band top, the runs put the level (0/−3) at 0.11 eV. In mid-gap the formation energy came out at 0.48 eV.", "With the Fermi level at the valence-band top, the formation energy is 0.95 eV at a charge of +1. By these runs that charge is never stable, and in a larger cell the defect may not keep it.", "F₂ is taken as no richer than at 1000 K and 1 bar, and all else is at 0 K. With the Fermi level less than 0.08 eV below the conduction-band bottom its energy is below zero, so it would form until it had pushed the Fermi level back.", "The remaining notes are on the crystal's structure and ground state.", "In r²SCAN+rVV10, a gap as narrow as this crystal's is often half the real one, or less."]}, "run_times": {"this_property": ["Our DFT code, r²SCAN single point, 2 runs (8 atoms): 6 s (54 k-points) and 7 s (196 k-points) on 4 vCPUs (AMD EPYC).", "Our DFT code, r²SCAN single point with band energies, 4 runs (8 atoms, 108 k-points): from 9 s (bands at 28 k-points) to 20 s (bands at 101 k-points) on 4 vCPUs (AMD EPYC), summing to 49 s.", "Our DFT code, HSE06 single point with band energies (8 atoms, 80 k-points, bands at 3 k-points): 69 s on 16 vCPUs (AMD EPYC).", "Our DFT code, r²SCAN DFPT permittivity and Born charges with their ground state (8 atoms, 50 k-points): 2.4 min on 4 vCPUs (AMD EPYC).", "Our DFT code, r²SCAN DFPT Γ-point phonons with their ground state (8 atoms, 50 k-points): 22 s on 16 vCPUs (AMD EPYC).", "pydefect, finite-size charge corrections, 22 runs: 2 to 3 s each on 4 vCPUs, summing to 48 s.", "Its runs, timed or not, include those on the perfect crystal, and any on an element, but not those behind its hull of competing phases."]}}